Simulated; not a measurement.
{"formula": "C12H12IN3O", "space_group": "P-1", "property": "orbital make-up of the electronic states", "method": {"name": "r²SCAN+rVV10, with Löwdin's projections of the states", "program": "our DFT code", "known_error": "In our tests on 61 crystals, our DFT code and VASP agreed within 0.05 eV on a centre and 1 point on a share nine times in ten, but another choice of orbitals often changes a share by 10 to 60% of itself, and typically moves a centre by 0.1 eV, or by 0.3 for an early metal's d and 0.7 for a metal's p."}, "notes": ["Our DFT code projects the states on free atoms' orbitals, made orthogonal by Löwdin's method, and our own script averages over energy, so counts and shares are approximate.", "A shell's centre is the mean energy of the middle 80% of its filled states, over all its element's atoms, and its marks are the means around their 10% and 90% points. Its count includes its share of the bonds, so a formally empty shell has one too.", "Energies are from the valence-band top, and states are counted down to −12 eV. A shell may have gaps between its marks, so its centre is a mean and needn't be a level. Weight in a distant band can pull a mark far out, and the centre too.", "The shares of the highest filled and the lowest empty state are means over any states that are degenerate with them. Those within 0.3 eV can differ, since a flatter band nearby can outweigh that state.", "The rest of the states lies in shells that aren't named, such as most elements' outer s, or in no orbital, as between the atoms.", "These states are calculated without spin–orbit coupling, which would split I 5p.", "The remaining notes are on the crystal's structure and ground state.", "In a crystal of molecules, the gap in r²SCAN+rVV10 was typically 35 to 45% narrower than by G₀W₀ in our tests."], "caution": "Some of these results are doubtful; see the notes after them.", "structure": {"cell": {"a": 4.066, "b": 10.539, "c": 14.598, "alpha": 72.59, "beta": 84.73, "gamma": 78.58}, "sites": [["C", "2i", 0.0026, 0.1389, 0.0832], ["C", "2i", 0.0426, 0.2413, 0.1251], ["C", "2i", 0.2235, 0.3247, 0.059], ["C", "2i", 0.2812, 0.8399, 0.3528], ["C", "2i", 0.2921, 0.8973, 0.4262], ["C", "2i", 0.3414, 0.303, 0.4872], ["C", "2i", 0.3527, 0.3601, 0.561], ["C", "2i", 0.4448, 0.6469, 0.2793], ["C", "2i", 0.4584, 0.3293, 0.8971], ["C", "2i", 0.4596, 0.2636, 0.819], ["C", "2i", 0.4592, 0.7102, 0.3582], ["C", "2i", 0.4827, 0.8264, 0.5062], ["H", "2i", 0.1279, 0.8958, 0.2914], ["H", "2i", 0.1493, 0.9974, 0.4211], ["H", "2i", 0.1927, 0.0244, 0.9175], ["H", "2i", 0.1914, 0.3585, 0.425], ["H", "2i", 0.1927, 0.6257, 0.2775], ["H", "2i", 0.2156, 0.4613, 0.5558], ["H", "2i", 0.2127, 0.2379, 0.8181], ["H", "2i", 0.3108, 0.4147, 0.0597], ["H", "2i", 0.3246, 0.9584, 0.8232], ["H", "2i", 0.3645, 0.833, 0.1613], ["H", "2i", 0.3868, 0.4511, 0.7059], ["H", "2i", 0.5027, 0.1269, 0.4378], ["O", "2i", 0.4076, 0.5748, 0.1098], ["N", "2i", 0.1461, 0.9701, 0.8744], ["N", "2i", 0.1495, 0.159, 0.9963], ["N", "2i", 0.2865, 0.2732, 0.9824], ["I", "2i", 0.144, 0.7455, 0.7414]], "relaxed_in": "r²SCAN+rVV10", "starting_structure": "a measured one from the Crystallography Open Database"}, "values": {"filled_shells": {"C 2p": {"electrons_per_atom": 2.8, "centre_eV": -5.08, "lower_mark_eV": -9.5, "upper_mark_eV": -1.2}, "H 1s": {"electrons_per_atom": 0.7, "centre_eV": -6.14, "lower_mark_eV": -10.1, "upper_mark_eV": -3.1}, "O 2p": {"electrons_per_atom": 4.6, "centre_eV": -3.91, "lower_mark_eV": -7.4, "upper_mark_eV": -1.5}, "N 2p": {"electrons_per_atom": 3.5, "centre_eV": -5.43, "lower_mark_eV": -10.3, "upper_mark_eV": -0.7}, "I 5p": {"electrons_per_atom": 4.9, "centre_eV": -2.18, "lower_mark_eV": -5.1, "upper_mark_eV": -0.6}}, "shares_within_0.3_eV_of_the_valence_band_top_percent": {"N 2p": 64, "C 2p": 20, "I 5p": 7, "O 2p": 7, "H 1s": 1, "the rest": 2}, "shares_within_0.3_eV_of_the_conduction_band_bottom_percent": {"C 2p": 63, "O 2p": 15, "N 2p": 11, "H 1s": 4, "I 5p": 2, "the rest": 6}, "shares_of_the_highest_filled_state_percent": {"N 2p": 67, "C 2p": 20, "I 5p": 6, "O 2p": 5, "the rest": 2}, "shares_of_the_lowest_empty_state_percent": {"C 2p": 62, "O 2p": 15, "N 2p": 11, "H 1s": 4, "I 5p": 2, "the rest": 6}}, "ground_state": {"method": "r²SCAN+rVV10", "program": "our DFT code", "energy_above_hull_meV_per_atom": 248, "magnetic_order": "none"}, "notes_on_the_results": {"notes": ["What a shell has below the lowest energy that is counted, as in the 2s bands of N, O and F, is left out, so its count can be short. That limit may run through a band here, so the marks and centres of H 1s and N 2p may depend on it."]}, "run_times": {"this_property": ["Our DFT code, r²SCAN+rVV10 single point with density of states (58 atoms, 63 k-points, 336-point k-mesh for the density of states): 2.6 min on 16 vCPUs (AMD EPYC)."]}}